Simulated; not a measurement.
{"formula": "Ba2GaSe4", "space_group": "P2_1/c", "property": "relaxed structure and ground state", "method": {"name": "PBEsol", "program": "dft", "in_general": "The crystal is relaxed with density functional theory in a plane-wave PAW code, using PBEsol, a GGA functional, with spin. DFT starts from a learned potential's guess (PET-MAD or PET-OMat) where that lies near the starting structure, and from the starting structure too where the guess goes far. A few collinear magnetic orders are tried wherever a moment survives, and the relaxation keeps the starting symmetry unless such an order lowers it. All this is at 0 K, for perfectly ordered crystals, without zero-point energy, spin–orbit coupling, a Hubbard U or long-range dispersion forces."}, "values": {"volume_Å3_per_atom": 29.65, "density_g_per_cm3": 5.28, "formation_energy_eV_per_atom": -1.447, "band_gap_eV": 0.99, "least_direct_gap_eV": 0.99, "magnetic_order": "none"}, "structure": {"cell": {"a": 13.124, "b": 6.398, "c": 20.398, "beta": 104.26}, "sites": [["Ba", "4e", 0.0259, 0.2328, 0.1878], ["Ba", "4e", 0.1193, 0.2385, 0.4618], ["Ba", "4e", 0.3534, 0.744, 0.4511], ["Ba", "4e", 0.3923, 0.2348, 0.2836], ["Ga", "4e", 0.1957, 0.6815, 0.6005], ["Ga", "4e", 0.3864, 0.1751, 0.5979], ["Se", "4e", 0.0784, 0.7282, 0.1667], ["Se", "4e", 0.1089, 0.7364, 0.4817], ["Se", "4e", 0.1867, 0.0488, 0.3251], ["Se", "4e", 0.1879, 0.0773, 0.8242], ["Se", "4e", 0.2278, 0.1929, 0.1264], ["Se", "4e", 0.3742, 0.6992, 0.1163], ["Se", "4e", 0.384, 0.2457, 0.4833], ["Se", "4e", 0.4556, 0.7358, 0.3207]], "relaxed_in": "PBEsol", "starting_structure": "a calculated one from the Materials Project", "before_relaxation": {"space_group": "P2_1/c", "cell": {"a": 13.436, "b": 6.541, "c": 21.035, "beta": 104.29}, "sites": [["Ba", "4e", 0.0275, 0.2315, 0.1876], ["Ba", "4e", 0.1184, 0.2372, 0.462], ["Ba", "4e", 0.3542, 0.7432, 0.4515], ["Ba", "4e", 0.3932, 0.235, 0.2838], ["Ga", "4e", 0.1965, 0.6831, 0.5998], ["Ga", "4e", 0.3849, 0.1769, 0.5982], ["Se", "4e", 0.0793, 0.7272, 0.1644], ["Se", "4e", 0.1108, 0.735, 0.4827], ["Se", "4e", 0.1867, 0.0503, 0.3258], ["Se", "4e", 0.1879, 0.0802, 0.8251], ["Se", "4e", 0.2286, 0.1868, 0.1258], ["Se", "4e", 0.3726, 0.693, 0.1157], ["Se", "4e", 0.3837, 0.2453, 0.4857], ["Se", "4e", 0.4579, 0.7362, 0.3218]]}}, "notes_on_the_results": {"notes": ["Relaxed Ba₂GaSe₄: space group P2_1/c, 56 atoms in the primitive cell, 29.65 Å³ per atom, 5.28 g/cm³", "Neighbours: Ba1 has 9 Se at 3.21 to 3.56 Å. Ba2 has 8 Se at 3.20 to 3.47 Å. Ba3 has 8 Se at 3.26 to 3.59 Å [BaSe₈ triangular dodecahedron]. Ba4 has 8 Se (7 at 3.23 to 3.41 and 1 at 4.10 Å) and 1 Ga at 3.81 Å [1 more Se at 4.49 Å]. Ga1 and Ga2 have 4 Se at 2.36 to 2.47 Å [GaSe₄ tetrahedron, angles 100 to 127°]. Se1 and Se8 have 1 Ga at 2.36 to 2.38 Å and 4 Ba at 3.20 to 3.56 Å. Se2 has 1 Ga at 2.44 Å and 5 Ba at 3.22 to 3.47 Å. Se3 and Se4 have 1 Se at 2.39 Å and 5 Ba at 3.23 to 3.59 Å. Se5 has 2 Ga at 2.45 and 2.47 Å (113° apart) and 3 Ba (1 at 3.21, 1 at 3.34 and 1 at 3.41 Å). Se6 has 2 Ga at 2.41 and 2.44 Å (113° apart) and 2 Ba at 3.25 and 3.33 Å. Se7 has 1 Ga at 2.37 Å and 5 Ba (4 at 3.26 to 3.39 and 1 at 4.10 Å).", "Formation energy: −1.447 eV per atom, from bcc Ba (space group Im-3m), α-Ga (space group Cmce) and trigonal Se (space group P3_121).", "Magnetism: no moments survive from a start with parallel spins.", "Band gap (PBEsol): 0.99 eV, direct, at the zone-boundary point k = (0, 0.5, 0). Here k is in the reciprocal axes of the conventional cell."]}, "run_times": {"this_calculation": ["The learned potential PET-MAD, first guess at the structure, which DFT may not use (56 atoms): 14 s on 4 vCPUs (AMD EPYC).", "PBEsol single point, 2 runs (56 atoms): 28 s (24 k-points) and 33 s (8 k-points, spin-polarised) on 16 vCPUs (AMD EPYC).", "PBEsol relaxation, 2 runs (56 atoms): 17 s (12 k-points, 2 steps) and 53 s (8 k-points, 6 steps) on 16 vCPUs.", "PBEsol single point with band energies, 2 runs (56 atoms, 18 k-points): 48 s (bands at 20 k-points) and 90 s (bands at 44 k-points) on 16 vCPUs (AMD EPYC).", "Together these used 73 vCPU-minutes."]}}